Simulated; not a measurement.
{"formula": "CsTa3O6(SeO3)2", "space_group": "P-3m1", "property": "relaxed structure and ground state", "method": {"name": "r²SCAN0", "program": "dft", "in_general": "The crystal is relaxed with density functional theory in a plane-wave PAW code, using r²SCAN0, a hybrid of r²SCAN with a quarter of exact exchange, with spin. DFT starts from a learned potential's guess (PET-MAD or PET-OMat) where that lies near the starting structure, and from the starting structure too where the guess goes far. A few collinear magnetic orders are tried wherever a moment survives, and the relaxation keeps the starting symmetry unless such an order lowers it. All this is at 0 K, for perfectly ordered crystals, without zero-point energy, spin–orbit coupling, a Hubbard U or long-range dispersion forces. Here r²SCAN relaxes each crystal first and searches its magnetic orders. r²SCAN0 then relaxes it again on a coarser k-mesh, and its energy is corrected to the usual mesh by the change that r²SCAN shows between the two. In HSE06, where we tested it, that leaves an error of about 2 meV per atom in an insulator, and up to 20 in a metal. Where both functionals give a crystal no moments and a gap of over 0.15 eV, and r²SCAN shows that the coarser mesh displaces its structure, that is corrected in the same way."}, "structure": {"cell": {"a": 5.52, "c": 10.622}, "sites": [["Cs", "1a", 0, 0, 0], ["Ta", "1b", 0, 0, 0.5], ["Ta", "2d", "1/3", "2/3", 0.3023], ["Se", "2d", "1/3", "2/3", 0.7493], ["O", "6i", 0.1658, 0.8342, 0.3918], ["O", "6i", 0.4915, 0.5085, 0.8215]], "relaxed_in": "r²SCAN0", "starting_structure": "a measured one from the Crystallography Open Database", "before_relaxation": {"space_group": "P-3m1", "cell": {"a": 5.515, "c": 10.571}, "sites": [["Cs", "1a", 0, 0, 0], ["Ta", "1b", 0, 0, 0.5], ["Ta", "2d", "1/3", "2/3", 0.3004], ["Se", "2d", "1/3", "2/3", 0.7527], ["O", "6i", 0.166, 0.834, 0.3913], ["O", "6i", 0.4934, 0.5066, 0.8253]]}}, "values": {"volume_Å3_per_atom": 15.57, "density_g_per_cm3": 6.08, "formation_energy_eV_per_atom": -2.33, "band_gap_eV": 5.36, "least_direct_gap_eV": 5.36, "magnetic_order": "none"}, "measured": ["Measured at an unlisted temperature: a = 5.515 Å and c = 10.571 Å (Cao et al., Inorganic Chemistry, 2015; COD 4343180). The relaxed volume is 0.7% larger. In the measured cell, the relaxed fractional coordinates put every atom within 0.05 Å of its measured place."], "notes_on_the_results": {"notes": ["Relaxed CsTa₃O₆(SeO₃)₂: space group P-3m1, 18 atoms in the primitive cell, 15.57 Å³ per atom, 6.08 g/cm³", "Neighbours: Cs has 12 O at 3.35 Å. Ta1 has 6 O at 1.96 Å [TaO₆ octahedron]. Ta2 has 6 O (3 at 1.86 and 3 at 2.13 Å) [TaO₆ octahedron, uneven bonds, angles 86 to 96°]. Se has 3 O at 1.70 Å [SeO₃ trigonal pyramid]. O1 has 2 Ta at 1.86 and 1.96 Å (175° apart). O2 has 1 Se at 1.70 Å, 1 Ta at 2.13 Å (Se–O–Ta 115°) and 2 Cs at 3.35 Å. The shortest Ta–Ta distance is 3.82 Å.", "Formation energy: −2.330 eV per atom, from bcc Cs (space group Im-3m), bcc Ta (space group Im-3m), trigonal Se (space group P3_121) and O₂ molecules.", "Magnetism: no moments.", "r²SCAN had relaxed the crystal to 15.80 Å³ per atom.", "Band gap (r²SCAN0): 5.36 eV, direct, at Γ. On this structure r²SCAN's gap is 3.25 eV, and direct."]}, "run_times": {"this_calculation": ["r²SCAN single point, 4 runs (18 atoms): from 10 s (18 k-points) to 21 s (196 k-points) on 4 vCPUs (Intel Xeon), summing to 63 s.", "r²SCAN relaxation (18 atoms, 48 k-points, 6 steps): 15 s on 4 vCPUs (Intel Xeon).", "r²SCAN0 relaxation (18 atoms, 18 k-points, 6 steps): 47 s on 16 vCPUs (Intel Xeon).", "r²SCAN single point with band energies (18 atoms, 48 k-points, bands at 51 k-points): 8 s on 16 vCPUs (Intel Xeon).", "r²SCAN single point with band energies (18 atoms, 48 k-points, bands at 3 k-points): 9 s on 4 vCPUs (Intel Xeon).", "r²SCAN0 single point with band energies (18 atoms, 36 k-points, bands at 1 k-point): 37 s on 16 vCPUs (AMD EPYC).", "Together these used 30 vCPU-minutes."]}}